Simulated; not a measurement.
{"formula": "Ca3Cu2Zn2As4", "space_group": "P-3m1", "property": "point defect", "of": {"defect": "Mg on Cu's site"}, "method": {"name": "r²SCAN supercell at one k-point, searched from several starting structures in PBEsol, corrected for its size, and set against HSE06's band edges", "program": "VASP 6.6.1, with our DFT code for the band edges and the permittivity, and pydefect 0.10.1 for the correction"}, "notes": ["Only the nearest neighbours are listed, so longer bonds may be left out."], "caution": "Some of these results are doubtful; see the notes after them.", "values": {"host_band_gap_eV": 0.67, "stable_charges": [1, 0], "transition_levels": [{"charges": "+1/0", "above_valence_band_eV": 0.66, "below_conduction_band_eV": 0.01, "kind": "shallow donor"}], "formation_energy_with_fermi_level_at_valence_band_top_eV": {"+1": 1.44, "0": 2.1}, "formation_energy_with_fermi_level_in_mid_gap_eV": 1.78, "growth_for_these_energies": {"favours_the_defect": "most", "chemical_potentials_from_elements_at_0_K_eV": {"Mg": -1.02, "Cu": -0.03}, "in_equilibrium_with": ["solid Ca₂CuZn₂As₃ (structure by analogy)", "solid Cu₃Zn (structure by analogy)", "solid CaMg₂As₂ from the Materials Project", "solid Ca₂ZnAs₂ (structure by analogy)"]}}, "structure": {"cell": {"a": 4.155, "c": 14.911}, "sites": [["Ca", "1a", 0, 0, 0], ["Ca", "2c", 0, 0, 0.2661], ["Cu", "2d", "1/3", "2/3", 0.1347], ["Zn", "2d", "1/3", "2/3", 0.5616], ["As", "2d", "1/3", "2/3", 0.3876], ["As", "2d", "1/3", "2/3", 0.8669]], "relaxed_in": "r²SCAN", "starting_structure": "a calculated one from the Open Quantum Materials Database"}, "ground_state": {"method": "r²SCAN", "program": "our DFT code", "energy_above_hull_meV_per_atom": 0, "magnetic_order": "none"}, "notes_on_the_results": {"notes": ["Charges from +1 to −1 were calculated, in a supercell of 77 atoms whose images lie 11.0 Å apart. There, at one mean-value k-point, away from Γ, VASP relaxed ten defect structures with PBEsol, and then, with r²SCAN, the best at each charge that the defect held. A relaxation stops, often at its first step in the second functional, once it is predicted to gain under 4 meV more in the first or 8 meV in the second, and that gain is counted. One that runs out of steps may have up to 50 meV left. The size correction (after Kumagai and Oba) uses a static permittivity of 17 to 21 by axis, from our DFT code's perturbation theory with r²SCAN. That functional gives this crystal a direct gap of only 0.21 eV, so the permittivity is a rough one, from a coarse k-mesh that avoids the points of high symmetry.", "Aligned by the mean electrostatic potential, HSE06's valence-band top lies 0.24 eV below r²SCAN's, and its conduction-band bottom 0.21 eV above r²SCAN's, whose gap is 0.21 eV with the supercell's settings. Unless it is said below, a deep level stays put while those edges move, so its depth changes by that edge's shift.", "The level (+1/0) is shallow: no deeper state of its electron was found by a search that began in PBEsol, and a hydrogen-like model with a calculated band mass of 0.18 free-electron masses binds it by under 0.01 eV.", "At a charge of +1, it has 3 As at 2.47 Å, where Cu had 3 As at 2.40 Å.", "At a charge of −1 the extra electrons spread widely from each of the search's usual starting structures that settled in PBEsol, whose conduction band lies too low. A DX centre isn't ruled out.", "The remaining notes are on the crystal's structure and ground state.", "In r²SCAN, a gap as narrow as this crystal's is often half the real one, or less."], "on_the_method": {"known_error": "Twenty donors' levels were 0.15 eV from measured ones on average, but the seven deeper than 0.1 eV were 0.4 off and the worst 1.4; formation energies were 0.5 eV off for Schottky and Frenkel pairs, nearly all in halides, and a like calculation of neutral oxygen vacancies was 0.8 eV off."}}, "run_times": {"this_property": ["Our DFT code, r²SCAN single point (11 atoms, 72 k-points): 8 s on 4 vCPUs (AMD EPYC).", "Our DFT code, HSE06 single point with band energies, 3 runs (11 atoms, 98 k-points): from 69 s (bands at 1 k-point) to 2.2 min (bands at 4 k-points) on 16 vCPUs (AMD EPYC), summing to 4.7 min.", "Our DFT code, r²SCAN single point with band energies (11 atoms, 98 k-points, bands at 4 k-points): 7 s on 4 vCPUs (AMD EPYC).", "Our DFT code, r²SCAN DFPT permittivity and Born charges with their ground state (11 atoms, 54 k-points): 3.0 min on 16 vCPUs (AMD EPYC).", "Our DFT code, r²SCAN DFPT Γ-point phonons with their ground state (11 atoms, 54 k-points): 8.1 min on 16 vCPUs (AMD EPYC).", "pydefect, finite-size charge corrections, 9 runs: 2 to 3 s each on 4 vCPUs (AMD EPYC), summing to 21 s.", "Its runs, timed or not, include those on the perfect crystal, and any on an element, but not those behind its hull of competing phases."]}}